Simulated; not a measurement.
{"formula": "LaBi3O4Cl4", "space_group": "Amm2", "property": "spin–orbit splittings at the band edges", "method": {"name": "r²SCAN with spin–orbit coupling", "program": "dft", "known_error": "In our tests on 11 semiconductors with no atom heavier than tellurium, r²SCAN's split-off energies were typically 5% under the measured ones (in Carrier and Wei, arXiv:cond-mat/0403409), while its gaps are usually too narrow, and its spin splittings have had only one test against measurement (Sakano et al., arXiv:1205.3005)."}, "notes": ["The bands, and so the gap, were made self-consistent with spin–orbit coupling, with no atom moved.", "Coordinates of k are in the reciprocal axes of the conventional cell.", "The remaining notes are on the crystal's structure and ground state.", "With spin–orbit coupling a gap in r²SCAN is usually too narrow, so it needn't be nearer the real one than the gap without."], "values": {"r²SCAN_gap_without_the_coupling_eV": 3.09, "r²SCAN_gap_with_the_coupling_eV": 2.66, "valence_top_at": "near k = (0.48, 0, 1)", "conduction_bottom_at": "near k = (0.02, 0, 1)", "valence_spin_splitting_meV": 12, "valence_spin_splitting_coefficient_α_eV_Å": 0.19, "conduction_spin_splitting_meV": 56, "conduction_spin_splitting_coefficient_α_eV_Å": 0.84}, "structure": {"cell": {"a": 3.96, "b": 7.894, "c": 14.75}, "sites": [["La", "2a", 0, 0, 0], ["Bi", "2a", 0, 0, 0.4808], ["Bi", "4e", 0.5, 0.244, 0.8206], ["O", "2b", 0.5, 0, 0.402], ["O", "2b", 0.5, 0, 0.9033], ["O", "4d", 0, 0.2422, 0.4016], ["Cl", "2a", 0, 0, 0.2208], ["Cl", "2a", 0, 0, 0.7275], ["Cl", "4e", 0.5, 0.244, 0.0776]], "relaxed_in": "r²SCAN", "starting_structure": "a calculated one, made by putting other elements into a structure from the Materials Project or the Crystallography Open Database and relaxing it with the learned potential PET-OMat"}, "ground_state": {"method": "r²SCAN", "program": "dft", "energy_above_hull_meV_per_atom": 5, "magnetic_order": "none"}, "notes_on_the_results": {"notes": ["Without the coupling, neither edge is a threefold level that lies clear of the other bands, so no split-off energy is given.", "Spins at the valence edge: the band's two branches lie 12 meV apart. The edge lies 0.033 Å⁻¹ from the zone-boundary point k = (0.5, 0, 1), where time reversal makes them meet, and 2.4 meV higher than the band there. Near that point they part by 2αk, with a linear coefficient α of 0.19 eV Å along [1 0 0], 0.15 along [0 1 0], and next to nothing at right angles to both. The spins circle round the point at right angles to k, in Rashba's pattern. Their component along any one axis makes up at most 62% of their squared length, with each direction of k weighted by its splitting squared. Rashba's pattern makes up 99% of the spins' squared length, with the same weights.", "Spins at the conduction edge: the band's two branches lie 56 meV apart. The edge lies 0.033 Å⁻¹ from the zone-boundary point k = (0, 0, 1), where time reversal makes them meet, and 16 meV lower than the band there. Near that point they part by 2αk, with a linear coefficient α of 0.84 eV Å across [0 0 1] and next to nothing along it. The spins circle round the point at right angles to k, in Rashba's pattern. Their component along any one axis makes up at most 51% of their squared length, with each direction of k weighted by its splitting squared. Rashba's pattern makes up 100% of the spins' squared length, with the same weights.", "The remaining notes are on the crystal's structure and ground state.", "Without spin–orbit coupling, a wide gap in r²SCAN of an oxide of Bi is typically within about 10% of the measured edge of absorption."]}, "run_times": {"this_property": ["r²SCAN+SOC single point with band energies (12 atoms, 54 k-points, with a search for the band edges over many further k-points): 29 s on 16 vCPUs (AMD EPYC)."]}}